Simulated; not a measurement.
{"formula": "V6SnSb", "space_group": "Pm-3", "property": "plasma frequency and Fermi velocity", "method": {"name": "r²SCAN", "program": "The DFT code and BoltzTraP2 26.3.1", "known_error": "In our tests on 28 metals, its plasma frequencies missed the measured ones by 13% in the median and were mostly too high, most of all in the magnets Fe and FeSn, at 1.7 and 2.6 times the measured."}, "notes": ["BoltzTraP2 interpolated the bands from 121 irreducible k-points. The sums over the Fermi surface are at 300 K, without spin–orbit coupling. The plasma frequency is Drude's, unscreened. All electrons are taken to have one mean free path λ, which isn't calculated. Correlations that make electrons heavier are left out."], "structure": {"cell": {"a": 4.92}, "sites": [["V", "6f", 0.2534, 0, 0.5], ["Sn", "1a", 0, 0, 0], ["Sb", "1b", 0.5, 0.5, 0.5]], "relaxed_in": "r²SCAN", "starting_structure": "a calculated one from the Open Quantum Materials Database"}, "values": {"plasma_frequency_eV": 2.95, "rms_fermi_velocity_1e5_m_per_s": 2.38, "resistivity_times_mean_free_path_1e-16_ohm_m2": 14.3}, "ground_state": {"method": "r²SCAN", "program": "dft", "energy_above_hull_meV_per_atom": 16, "magnetic_order": "none"}, "notes_on_the_results": {"notes": ["On their own k-mesh, these sums have 0.87 states per eV and atom at the Fermi level."]}, "run_times": {"this_property": ["r²SCAN single point with band energies, 2 runs (8 atoms, 432 k-points): 13 s (bands at 48 k-points) and 14 s (bands at 121 k-points) on 4 vCPUs (AMD EPYC).", "r²SCAN single point with band energies (8 atoms, 432 k-points, bands at 320 k-points): 9 s on 16 vCPUs (AMD EPYC).", "BoltzTraP2, band interpolation and Boltzmann transport, 2 runs (8 atoms, 10 bands): 5 s (48 irreducible k-points) and 6 s (121 irreducible k-points) on 4 vCPUs (AMD EPYC).", "Together these used 4.9 vCPU-minutes."]}}